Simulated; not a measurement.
{"formula": "PbMnO(BO3)", "space_group": "Pnma", "property": "electric field gradients and quadrupole couplings", "method": {"name": "r²SCAN+U (U = 1.7 eV on Mn)", "program": "dft", "known_error": "In our tests on 74 crystals, none a known magnet or with a U, 83 quadrupole couplings lay typically 10% from the measured ones, but small ones can be far off, and in four salts with nearly degenerate d orbitals Fe's Mössbauer splittings were mostly 1.6 to 3 times too large."}, "notes": ["The gradients are for atoms at rest. Vzz is the tensor's principal value of largest size. A coupling is the size of eQVzz/h, for the isotope's tabulated quadrupole moment Q (Stone, IAEA, INDC(NDS)-0833, 2021). A site's number counts its element's sites in the structure's order.", "Spin–orbit coupling is left out, which can move the gradients at and beside Pb. In our tests it moved some heavy elements' by next to nothing, and Bi's in Bi₂Se₃ by over half.", "We haven't compared a gradient at Pb with measurement, so the known error doesn't cover it.", "The gradients are those of the magnetic state, whose order, uneven filling of the orbitals or slight distortion can give a site a gradient or an asymmetry that the structure's symmetry forbids. Where it makes a site's atoms differ, the largest is given. An NQR line leaves out the hyperfine field of that order, which would split it.", "The remaining notes are on the crystal's structure and ground state.", "In our tests on oxides, the gap in r²SCAN with a U missed measured ones by 0.5 eV on average, and was about as often too wide as too narrow.", "r²SCAN+U can choose the wrong magnetic order, or give one to a crystal that really has none."], "caution": "Some of these results are doubtful; see the notes after them.", "structure": {"cell": {"a": 6.81, "b": 5.972, "c": 8.599}, "sites": [["Pb", "4c", 0.0449, 0.25, 0.3523], ["Mn", "4a", 0, 0, 0], ["B", "4c", 0.2937, 0.25, 0.7628], ["O", "4c", 0.2136, 0.25, 0.9072], ["O", "4c", 0.3936, 0.25, 0.3957], ["O", "8d", 0.1631, 0.5484, 0.1889]], "relaxed_in": "r²SCAN+U (U = 1.7 eV on Mn)", "starting_structure": "a measured one from the Crystallography Open Database"}, "values": {"sites": {"Pb": {"Vzz_1e21_V_per_m2": -21.3, "asymmetry": 0.89}, "Mn": {"Vzz_1e21_V_per_m2": -1.72, "asymmetry": 0.41, "isotope": "55Mn", "quadrupole_coupling_size_MHz": 13.7, "highest_NQR_line_MHz": 3.99}, "B": {"Vzz_1e21_V_per_m2": 2.55, "asymmetry": 0.26, "Vzz_axis": "at 88° to its shortest bond (to O)", "isotope": "11B", "quadrupole_coupling_size_MHz": 2.5, "highest_NQR_line_MHz": 1.27}, "O1": {"Vzz_1e21_V_per_m2": 5.17, "asymmetry": 0.68, "isotope": "17O", "quadrupole_coupling_size_MHz": 3.2, "highest_NQR_line_MHz": 0.892}, "O2": {"Vzz_1e21_V_per_m2": -3.17, "asymmetry": 0.29, "isotope": "17O", "quadrupole_coupling_size_MHz": 1.96, "highest_NQR_line_MHz": 0.58}, "O3": {"Vzz_1e21_V_per_m2": 5.2, "asymmetry": 0.51, "isotope": "17O", "quadrupole_coupling_size_MHz": 3.22, "highest_NQR_line_MHz": 0.924}}}, "ground_state": {"method": "r²SCAN+U", "program": "dft", "energy_above_hull_meV_per_atom": 0, "magnetic_order": "ferromagnetic"}, "notes_on_the_results": {"notes": ["By Löwdin's projections, B's p orbital along the axis of Vzz holds 0.55 electrons, and the two across it 0.64 each on average. These counts move charge from anions to cations, so they compare only between sites with like neighbours, and to about 0.03 electron. In our tests an imbalance of under 0.2 electron followed the gradient poorly.", "Where the asymmetry is near 1, Vzz's sign and axis say little.", "The remaining notes are on the crystal's structure and ground state.", "The gap depends on the magnetic order: on the k-points of the final runs in r²SCAN+U, an order with opposed spins at +3.9 meV per Mn has a gap about 0.4 eV wider than the given order's.", "The electrons with a U may settle in several states, and this is the lowest that a search found in this cell."]}, "run_times": {"this_property": ["r²SCAN+U single point with electric field gradients (28 atoms, 128 k-points, spin-polarised): 40 s on 16 vCPUs (AMD EPYC).", "r²SCAN+U single point (28 atoms, 128 k-points, spin-polarised): 65 s on 16 vCPUs (AMD EPYC).", "Together these used 28 vCPU-minutes."]}}